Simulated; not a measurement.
{"formula": "RbBO2", "space_group": "R-3c", "property": "Seebeck coefficient against doping and temperature", "of": {"carriers": "holes"}, "method": {"name": "Boltzmann equation at a constant relaxation time, on r²SCAN's bands with spin–orbit coupling", "program": "The DFT code and BoltzTraP2 26.3.1", "known_error": "In our only tests with gaps over 1 eV in r²SCAN, on three oxides and TiCoSb, whose gaps reach 2.2 eV, it fell short of all 14 measured coefficients, typically by a third."}, "notes": ["BoltzTraP2 interpolated the bands from 55 k-points that symmetry leaves distinct, and misses further points near the edges by about 2 meV.", "Each mass is that of one parabolic band with as many holes and the same conductivity or Seebeck coefficient.", "The values without an axis are for grains of all orientations side by side.", "While one sign of carrier conducts, the coefficient depends on how the relaxation time changes with energy, and not on its length. The second set of values has scattering in proportion to the density of states, which in doped crystals missed measurements by more, nearly always falling short, and sometimes had the wrong sign.", "Doping only moves the Fermi level in the static crystal's bands, which is crude at 10²¹ per cm³. Phonon drag and polarons are left out, and whether the crystal can be so doped or so heated isn't calculated.", "The remaining notes are on the crystal's structure and ground state.", "The gap in r²SCAN is typically 20 to 30% too narrow, by our tests."], "caution": "Some of these results are doubtful; see the notes after them.", "structure": {"cell": {"a": 13.178, "c": 7.719}, "sites": [["Rb", "18e", 0.4388, 0, 0.25], ["B", "18e", 0.1097, 0, 0.25], ["O", "18e", 0.2096, 0, 0.25], ["O", "18e", 0.8952, 0, 0.25]], "relaxed_in": "r²SCAN", "starting_structure": "a measured one from the Crystallography Open Database"}, "values": {"net_doping_per_cm3": [1e+18, 1e+19, 1e+20, 1e+21], "seebeck_coefficient_microvolt_per_K": {"300 K": [729, 530, 335, 155], "600 K": [792, 593, 395, 196], "900 K": [803, 604, 406, 202]}, "seebeck_coefficient_with_scattering_by_density_of_states_microvolt_per_K": {"300 K": [643, 445, 250, 79], "600 K": [751, 553, 355, 165], "900 K": [785, 586, 388, 190]}, "seebeck_coefficient_by_axis_microvolt_per_K": {"a": {"300 K": [723, 525, 329, 148], "600 K": [787, 589, 390, 192], "900 K": [800, 602, 403, 200]}, "c": {"300 K": [769, 571, 377, 201], "600 K": [816, 618, 419, 218], "900 K": [817, 619, 420, 216]}}, "conductivity_over_relaxation_time_1e18_per_ohm_m_s": {"300 K": [0.0028, 0.028, 0.27, 2.1], "600 K": [0.0015, 0.015, 0.15, 1.3], "900 K": [0.0011, 0.011, 0.11, 0.97]}, "conductivity_over_relaxation_time_by_axis_1e18_per_ohm_m_s": {"a": {"300 K": [0.0038, 0.037, 0.36, 2.7], "600 K": [0.0019, 0.019, 0.19, 1.6], "900 K": [0.0013, 0.013, 0.13, 1.2]}, "c": {"300 K": [0.00098, 0.0098, 0.096, 0.83], "600 K": [0.00068, 0.0068, 0.068, 0.64], "900 K": [0.00053, 0.0053, 0.053, 0.5]}}, "fermi_level_below_the_valence_band_top_eV": {"300 K": [-0.16, -0.1, -0.04, 0.02], "600 K": [-0.39, -0.27, -0.15, -0.03], "900 K": [-0.63, -0.45, -0.27, -0.08]}, "conductivity_mass_in_electron_masses": {"300 K": [9.9, 10, 10, 14], "600 K": [19, 19, 19, 21], "900 K": [26, 26, 27, 29]}, "seebeck_mass_in_electron_masses": {"300 K": [6.2, 6.2, 6.2, 6.4], "600 K": [5.0, 5.0, 5.0, 4.6], "900 K": [3.7, 3.7, 3.6, 3.3]}, "highest_power_factor_over_relaxation_time_1e10_W_per_m_K2_s": {"300 K": 5.1, "600 K": 5.0, "900 K": 4.0}, "doping_at_that_power_factor_per_cm3": {"300 K": 7e+20, "600 K": 1e+21, "900 K": 1e+21}, "seebeck_coefficient_at_that_power_factor_microvolt_per_K": {"300 K": 182, "600 K": 199, "900 K": 202}, "gap_of_these_bands_eV": 4.56}, "ground_state": {"method": "r²SCAN", "program": "dft", "energy_above_hull_meV_per_atom": 0, "magnetic_order": "none"}, "notes_on_the_results": {"notes": ["The holes are so heavy that they may hop rather than move in bands, which the calculation assumes.", "The bands have a gap of 4.56 eV, against a gap of 4.56 eV without spin–orbit coupling.", "Within 0.3 eV of their top, the valence bands have maxima at Γ (one valley), at the zone-boundary point k = (0, 1, 0.5) (one valley, 0.05 eV lower) and at the zone-boundary point k = (0, 1, 0.5) (one valley, 0.07 eV lower). Here k is in the reciprocal axes of the conventional cell. Valleys with a barrier of under 15 meV between them count as one.", "The highest power factor is sought among the dopings of 10¹⁷ to 10²¹ per cm³ that give the coefficient the carriers' own sign, and leave the Fermi level within 0.5 eV of the gap. At 900 K it is still rising at one of those limits."]}, "run_times": {"this_property": ["r²SCAN+SOC single point with band energies, 3 runs (24 atoms, 3×3×3 k-mesh): from 12 s (bands at 19 k-points) to 26 s (bands at 46 k-points) on 16 vCPUs, summing to 52 s.", "BoltzTraP2, band interpolation and Boltzmann transport (24 atoms, 13 bands, 55 irreducible k-points): 4 s on 4 vCPUs (Intel Xeon).", "BoltzTraP2, band interpolation and search for valleys (24 atoms, 13 bands, 55 irreducible k-points): 2 s on 4 vCPUs (Intel Xeon).", "Together these used 14 vCPU-minutes."]}}